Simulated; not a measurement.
{"formula": "HgF2", "space_group": "Fm-3m", "property": "large polarons", "method": {"name": "r²SCAN, by Fröhlich's model and Feynman's solution of it, from the band masses, the Born charges and the vibrations at Γ", "program": "our DFT code", "known_error": "In our tests on six simple semiconductors and halides, the electrons' coupling lay within 20% of the value that follows from measurements in five (listed by Devreese, arXiv:cond-mat/0004497) and was half of it in CuCl (whose measured phonon we took from memory), and holes, edges of d or f bands and compounds of Pb, Bi or Po weren't tested."}, "notes": ["Spin–orbit coupling is left out. Where an edge is made of the levels of Hg, other than s levels, it can change that carrier's mass severalfold, and the other values change with the mass.", "Masses are in electron masses, at the polar phonons' energy from each band edge, and α is the Fröhlich coupling. The model leaves out short-range forces, which can trap a carrier whatever its α.", "The remaining notes are on the crystal's structure and ground state.", "The gap of a halide in r²SCAN is typically 25 to 35% too narrow, by our tests.", "With spin–orbit coupling a gap in r²SCAN is usually too narrow, so it needn't be nearer the real one than the gap without."], "caution": "Some of these results are doubtful; see the notes after them.", "values": {"electron_frohlich_coupling": 2.02, "electron_polaron_binding_meV": 87, "electron_polaron_mass_m_e": 0.46, "hole_frohlich_coupling": 6.6, "hole_polaron_binding_meV": null, "hole_polaron_mass_m_e": null, "mean_longitudinal_polar_phonon_meV": 42}, "structure": {"cell": {"a": 5.547}, "sites": [["Hg", "4a", 0, 0, 0], ["F", "8c", 0.25, 0.25, 0.25]], "relaxed_in": "r²SCAN", "starting_structure": "a measured one from the Crystallography Open Database"}, "ground_state": {"method": "r²SCAN", "program": "our DFT code", "energy_above_hull_meV_per_atom": 0, "magnetic_order": "none"}, "repeats": [{"of": "large polarons", "report": ["Where the record gives no value, any figure that this repeat has for it isn't a value either.", "Large polarons: repeated with the electronic permittivity and Born charges from finite fields in VASP with r²SCAN, and the bands from VASP, at its own edges.", "ε∞ is 3.41 and ε₀ is 10.7, and 1/ε∞ − 1/ε₀, as a mean over directions, is 0.200. The longitudinal polar modes that screen most lie at about 42 meV.", "Electrons, at Γ: the conductivity mass is 0.31, and α uses ⟨√m⟩² = 0.31. With a mean phonon of 42 meV, α is 2.02 and the length √(ħ/2mω) is 17.0 Å. The polaron is bound by 87.2 meV, and its mass is 0.46.", "Holes, at Γ: the conductivity mass is 3.5, and α uses ⟨√m⟩² = 3.4, over 3 bands. With a mean phonon of 42 meV, α is 6.59 and the length √(ħ/2mω) is 5.2 Å. The polaron is bound by 317 meV, and its mass is 44. The bands' mixing, which is left out, would make it heavier. By direction and band, the masses run from about 1.2 to 10 or more, so one mass stands for them only roughly. The polaron's binding and mass count as no value, since so strongly coupled a carrier may well trap itself and hop, which a large polaron's model doesn't describe. Another valley at L, 0.10 eV further from the gap, is left out."]}], "notes_on_the_results": {"notes": ["ε∞ is 3.40 and ε₀ is 10.6, and 1/ε∞ − 1/ε₀, as a mean over directions, is 0.200. The longitudinal polar modes that screen most lie at about 42 meV.", "Electrons, at Γ: the conductivity mass is 0.31, and α uses ⟨√m⟩² = 0.31. Summed over the polar modes, α is 2.02, and with a mean phonon of 42 meV the length √(ħ/2mω) is 17.0 Å. The polaron is bound by 87.2 meV, and its mass is 0.46.", "Holes, at Γ: the conductivity mass is 3.5, and α uses ⟨√m⟩² = 3.4, over 3 bands. Summed over the polar modes, α is 6.60, and with a mean phonon of 42 meV the length √(ħ/2mω) is 5.2 Å. The polaron is bound by 317 meV, and its mass is 44. The bands' mixing, which is left out, would make the polaron heavier. By direction and band, the masses run from about 1.2 to 10 or more, so one mass stands for them only roughly. The polaron's binding and mass count as no value, since so strongly coupled a carrier may well trap itself and hop, which a large polaron's model doesn't describe. Another valley at L, 0.10 eV further from the gap, is left out.", "With so narrow a calculated gap, ε∞ and a light band's mass can be far off, and the polarons' values with them."]}, "run_times": {"this_property": ["Our DFT code, r²SCAN DFPT Γ-point phonons, permittivity and Born charges with their ground state (3 atoms, 8×8×8 k-mesh, further k-points of its own for the field's response): 23 s on 4 vCPUs (Intel Xeon).", "Our DFT code, r²SCAN single point with band energies, 4 runs (3 atoms, 6×6×6 k-mesh): from 3 s to 6 s (both of those: bands at 28 k-points) on 4 vCPUs (Intel Xeon), summing to 18 s.", "Together these used 2.7 vCPU-minutes."]}}